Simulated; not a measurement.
{"formula": "Ti4AlC2Sb", "space_group": "P-6m2", "property": "Bader charges", "method": {"name": "r²SCAN, with Bader's analysis of the density", "program": "our DFT code", "known_error": "In our tests on over 100 crystals, our DFT code's and VASP's mean charges of an element differed by 0.01 e in the median, and by about 0.3 e at most, in perchlorates, where our DFT code's match a calculation with all the electrons."}, "notes": ["Sites are numbered by element in the order of the structure's list, and are given only where an element's atoms differ by 0.05 e or more.", "A Bader charge is not an oxidation state: in a salt it's usually smaller, and in an alloy it also counts how the atoms share the space.", "Our own script averages the atoms' charges, and gives any maximum of the density on a bond between two like atoms of a non-metal or metalloid to those atoms.", "Electrons between the atoms, as in an electride, count as an atom's unless the density has a maximum there.", "The values leave out spin–orbit coupling."], "values": {"mean_charges_e": {"Ti": 1.47, "Al": -0.82, "C": -2.09, "Sb": -0.89}, "charges_of_unlike_sites_e": {"Ti1": 1.5, "Ti2": 1.44}, "mean_basin_volumes_Å3": {"Ti": 9.9, "Al": 23.3, "C": 13.6, "Sb": 25.0}}, "structure": {"cell": {"a": 3.14, "c": 13.493}, "sites": [["Ti", "2g", 0, 0, 0.3327], ["Ti", "2h", "1/3", "2/3", 0.1668], ["Al", "1a", 0, 0, 0], ["C", "2i", "2/3", "1/3", 0.2503], ["Sb", "1d", "1/3", "2/3", 0.5]], "relaxed_in": "r²SCAN", "starting_structure": "a calculated one from the Open Quantum Materials Database"}, "ground_state": {"method": "r²SCAN", "program": "our DFT code", "energy_above_hull_meV_per_atom": 43, "magnetic_order": "none"}, "run_times": {"this_property": ["Our DFT code, r²SCAN single point with Bader charges (8 atoms, 1,024 k-points): 23 s on 4 vCPUs (AMD EPYC)."]}}